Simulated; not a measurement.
{"formula": "CrPd2Au6", "space_group": "C2/m", "property": "magnetic ground state among collinear orders", "method": {"name": "r²SCAN", "program": "dft", "known_error": "On metals of V to Ni other than oxides and halides in our tests, it told rightly whether a magnet has a net moment or is an antiferromagnet in 82 of 96, made strong magnets' net moments 14% too large on average, and gave moments to 13 of 22 that have no magnetic order. Its competing phases and elements may have used any of our builds. Put on one zero, their energies agreed within 0.13 meV per atom in nine of ten, but about one magnetic run in fifty ended in another state."}, "notes": ["The moments are spins alone, and a site's is that within a sphere whose radius is about 0.4 of its atom's shortest bond.", "The values with spin–orbit coupling rest on a further run, with no atom moved and the spins started along c. All the others leave it out.", "Plain r²SCAN's moments in the antiferromagnetic metals that we tested were about right where the measured ones are large, but 1 to 2 μB too high where those are about 2 μB or less. Plain r²SCAN also gives moments, small or large, to many metals that have no magnetic order."], "caution": "Some of these results are doubtful; see the notes after them.", "values": {"magnetic_order": "antiferromagnetic", "kind_of_order_is_decided_in_this_method": true, "net_moment_μB_per_formula_unit": 0.0, "site_moments_μB": {"Cr": [3.69, -3.69], "Pd": [0.04, -0.04]}, "with_spin_orbit": {"sizes_of_spin_moments_μB": {"Cr": 3.68}}, "without_it_on_the_same_k_points": {"sizes_of_spin_moments_μB": {"Cr": 3.7}}, "list_of_orders": [{"order": "the ground state's order (spins opposed in none of the Cr–Cr pairs at 4.08 Å, all at 4.95 Å and none at 8.57 Å)", "energy_meV_per_magnetic_atom": -86}, {"order": "spins opposed in all of the Cr–Cr pairs at 4.08 Å, half at 4.95 Å and none at 8.57 Å", "energy_meV_per_magnetic_atom": -72}, {"order": "spins opposed in all of the Cr–Cr pairs at 4.08 Å, half at 4.95 Å and all at 8.57 Å", "energy_meV_per_magnetic_atom": -65}, {"order": "spins opposed in none of the Cr–Cr pairs at 4.08 Å, all at 4.95 Å and all at 8.57 Å", "energy_meV_per_magnetic_atom": -63}, {"order": "parallel spins", "energy_meV_per_magnetic_atom": 0}]}, "structure": {"cell": {"a": 9.018, "b": 4.068, "c": 8.579, "beta": 108.02}, "sites": [["Cr", "2a", 0, 0, 0], ["Pd", "4i", 0.3368, 0, 0.7815], ["Au", "4i", 0.002, 0, 0.674], ["Au", "4i", 0.332, 0, 0.1071], ["Au", "4i", 0.3328, 0, 0.4448]], "relaxed_in": "r²SCAN", "starting_structure": "a calculated one from the Alexandria database"}, "ground_state": {"method": "r²SCAN", "program": "dft", "energy_above_hull_meV_per_atom": 0}, "notes_on_the_results": {"notes": ["By their coarse meshes of k-points, the list's energies can be several meV off.", "Spins are parallel out to 4.07 Å, and opposed in all of the Cr–Cr pairs at 4.95 Å. The spins form alternating (100) layers, 4.3 Å apart.", "This is the lowest state found from six collinear starts. The list's distances and energies, per Cr, are from rougher runs with fewer k-points, on the structure relaxed from parallel spins. With the two compared states relaxed and with the full k-points, this state lies 82 meV per Cr below parallel spins. The list leaves out further states, from +30 up.", "By our own fit to the orders' energies, the Cr–Cr pairs at 4.08 Å favour opposed spins, yet this order has them parallel. So a non-collinear order, which this search leaves out, may be lower."]}}